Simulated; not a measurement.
{"formula": "LaBi2TaO7", "space_group": "Imma", "property": "large polarons", "method": {"name": "r²SCAN, by Fröhlich's model and Feynman's solution of it, from the band masses, the Born charges and the vibrations at Γ", "program": "dft", "known_error": "In our tests on six simple semiconductors and halides, the electrons' coupling lay within 20% of the value that follows from measurements in five (listed by Devreese, arXiv:cond-mat/0004497) and was half of it in CuCl (whose measured phonon we took from memory), and holes, edges of d or f bands and compounds of Pb, Bi or Po weren't tested."}, "notes": ["The values leave out spin–orbit coupling.", "The remaining notes are on the crystal's structure and ground state.", "With spin–orbit coupling a gap in r²SCAN is usually too narrow, so it needn't be nearer the real one than the gap without."], "caution": "Some of these results are doubtful; see the notes after them.", "values": {"electron_frohlich_coupling": null, "electron_polaron_binding_meV": null, "electron_polaron_mass_m_e": null, "hole_frohlich_coupling": null, "hole_polaron_binding_meV": null, "hole_polaron_mass_m_e": null, "mean_longitudinal_polar_phonon_meV": null}, "structure": {"cell": {"a": 7.674, "b": 7.787, "c": 11.022}, "sites": [["La", "4c", 0.25, 0.25, 0.25], ["Bi", "4a", 0, 0, 0], ["Bi", "4d", 0.25, 0.25, 0.75], ["Ta", "4b", 0, 0, 0.5], ["O", "4e", 0, 0.25, 0.1284], ["O", "4e", 0, 0.25, 0.4725], ["O", "4e", 0, 0.25, 0.869], ["O", "16j", 0.1905, 0.0115, 0.6233]], "relaxed_in": "r²SCAN", "starting_structure": "a calculated one from the Materials Project"}, "ground_state": {"method": "r²SCAN", "program": "dft", "energy_above_hull_meV_per_atom": 80, "magnetic_order": "none"}, "notes_on_the_results": {"notes": ["A vibration at Γ is imaginary, at 166i cm⁻¹, so the crystal would distort. That vibration's kinetic energy is 80% O and 20% Bi. The model can't be solved with that vibration. ε∞, which doesn't depend on the vibrations, is 5.83.", "The remaining notes are on the crystal's structure and ground state.", "Without spin–orbit coupling, a wide gap in r²SCAN of an oxide of Bi is typically within about 10% of the measured edge of absorption."]}, "run_times": {"this_property": ["r²SCAN DFPT Γ-point phonons, permittivity and Born charges with their ground state (22 atoms, 48 k-points, further k-points of its own for the field's response): 2.0 min on 16 vCPUs (Intel Xeon).", "r²SCAN single point with band energies, 2 runs (22 atoms, 3×3×3 k-mesh): 7 s (bands at 56 k-points) and 20 s (bands at 105 k-points) on 16 vCPUs.", "Together these used 39 vCPU-minutes."]}}